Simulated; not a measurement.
{"film": "amorphous In₂O₃", "defect": "none", "method": "Plane-wave PAW DFT in VASP 6.6.1, with the potentials In_d, Ga_d_GW, Zn, O and H, at 450 eV, in a periodic amorphous cell of about 72 metal atoms, made self-consistent at the one k-point (¼, ¼, ¼). Each run begins with a rough one in PBEsol, which in a charged cell gives a BRMIX warning, as it starts from neutral atoms. Every run is a single point at a structure that r²SCAN relaxed in our DFT code, in a cell that a learned potential had quenched. r²SCAN and LAK are meta-GGAs, and HSE06 is a screened hybrid. A quadrupole coupling, as NMR sees it, is C_Q = eQV_zz/h, where V_zz is the largest principal value in size of the electric field gradient at the nucleus, with the atoms at rest and no spin. η is that tensor's asymmetry, from 0 to 1, and near 1 the sign of C_Q means little. Q is 2.85783 for ²H, −25.58 for ¹⁷O, 772 for ¹¹⁵In, 107 for ⁷¹Ga and 122 for ⁶⁷Zn, in mb (Pyykkö, Mol. Phys. 116, 1328, 2018), the last good to 8%. The cores are frozen, so their polarisation is left out. Semicore r²SCAN frees the s and p shells under the metals' d shells, with their _sv_GW potentials at 520 eV. In, Ga and Zn count as bonded to O within 2.65, 2.35 and 2.5 Å, and to H within 2.45, 2.2 and 2.25, and H to O within 1.3.", "film's_making": "The film is modelled by 7 cubic, periodic and stoichiometric cells of 180 atoms, with no surface and no hydrogen of their own. A learned potential cooled each from a melt, at 30 K/ps from 1,900 to 700 K, at no pressure. Most compositions were cooled more slowly, but those like this one then tend to crystallise. 5 more of this film's cells were dropped for beginning to crystallise. r²SCAN relaxed the cells to zero pressure, though a cube keeps a shear stress of about 1 GPa, and aged them: it put a vacancy (neutral, and +2) or a proton at each O, or a hydride beside each metal atom, relaxed, undid that and relaxed again, and kept any form that was over 0.04 eV lower with no O–O or metal–metal bond. A wider search can still find lower ones. A sputtered or ALD film isn't made so, and its structure may differ.", "known_errors": "Against PySCF's r²SCAN with all electrons in 11 small molecules, the gradients at In, Ga and Zn were on average 10 to 12% too small with the usual potentials, and 2 to 4% with semicore ones, which free the next s and p shells. With either they were about 4% too small at O, and 3% too large at H. In four cells of amorphous InGaZnO₄, semicore potentials raised In's by 10%, Ga's by 9% and Zn's by 4%. No value here is corrected for that. In five defects' cells with the usual potentials, a cutoff of 600 eV or four k-points moved an element's in r²SCAN by under 1% on average. No larger cell was tried, and no second code has repeated a film.", "lab_check": "Against seven measured couplings of Zn, Ga and O in crystalline oxides and hydroxides, r²SCAN's median miss was 20%, which misses our bar of 15%, LAK's 20% and HSE06's 18%. r²SCAN's were 20 to 26% too small at three Ga, 43% at the one Zn, and up to 17% too large at three O. With semicore potentials, which we tried afterwards, its median miss was 18%. We found none at In or H, or in a film.", "series": "Quadrupole couplings: perfect cells of amorphous In₂O₃", "cell": {"name": "cell 7", "atoms": "In72 O108", "side_Å": 13.59, "film's_density_g/cm³": 6.77}, "¹¹⁵In": {"columns": "the atom (and its neighbours), its shortest and longest bonds in Å, C_Q in MHz in r²SCAN, LAK, HSE06 and semicore r²SCAN, and η in r²SCAN", "rows": ["0 (4 O) 2.08 2.13 301 296 318 337 0.42", "1 (6 O) 2.13 2.29 167 165 175 186 0.13", "2 (5 O) 2.03 2.46 275 272 289 298 0.34", "3 (5 O) 2.03 2.21 -194 -192 -205 -196 0.42", "4 (5 O) 2.07 2.20 78 77 82 82 0.54", "5 (5 O) 2.09 2.23 254 250 270 285 0.33", "6 (6 O) 2.14 2.29 192 189 202 206 0.46", "7 (6 O) 2.13 2.45 -167 -166 -176 -179 0.56", "8 (6 O) 2.10 2.27 -169 -169 -178 -171 0.72", "9 (6 O) 2.09 2.46 -100 -98 -103 -116 0.08", "10 (5 O) 2.05 2.25 -206 -202 -220 -226 0.97", "11 (6 O) 2.09 2.37 -224 -223 -236 -233 0.50", "12 (5 O) 2.06 2.21 -188 -186 -200 -208 0.55", "13 (5 O) 2.10 2.21 -151 -150 -158 -169 0.20", "14 (5 O) 2.08 2.36 235 232 247 263 0.77", "15 (4 O) 2.00 2.12 -201 -199 -214 -220 0.16", "16 (6 O) 2.14 2.27 122 119 128 137 0.77", "17 (6 O) 2.05 2.46 115 113 121 -128 0.98", "18 (5 O) 2.12 2.18 383 378 401 426 0.03", "19 (6 O) 2.10 2.28 -162 -161 -170 -155 0.77", "20 (5 O) 2.03 2.32 -247 -245 -261 -272 0.55", "21 (6 O) 2.09 2.34 -282 -280 -297 -285 0.33", "22 (5 O) 2.09 2.16 285 282 299 329 0.33", "23 (5 O) 2.10 2.20 154 151 164 162 0.31", "24 (4 O) 2.04 2.12 259 254 272 288 0.79", "25 (4 O) 2.03 2.11 -280 -275 -297 -305 0.79", "26 (5 O) 2.12 2.18 247 245 259 282 0.44", "27 (6 O) 2.14 2.24 119 117 125 134 0.86", "28 (6 O) 2.12 2.28 199 195 209 210 0.61", "29 (5 O) 2.05 2.23 303 301 318 330 0.79", "30 (5 O) 2.09 2.21 194 193 202 214 0.89", "31 (6 O) 2.07 2.27 92 92 99 99 0.63", "32 (4 O) 2.04 2.12 160 157 171 181 0.81", "33 (5 O) 2.09 2.23 -169 -168 -178 -185 0.07", "34 (5 O) 2.09 2.28 374 369 392 415 0.46", "35 (5 O) 2.08 2.16 170 166 179 189 0.83", "36 (5 O) 2.06 2.20 181 178 192 204 0.47", "37 (6 O) 2.12 2.31 124 123 132 143 0.69", "38 (6 O) 2.10 2.35 -233 -231 -245 -247 0.50", "39 (5 O) 2.00 2.18 331 327 350 359 0.48", "40 (6 O) 2.07 2.24 144 144 150 143 0.40", "41 (6 O) 2.06 2.28 -173 -173 -183 -172 0.53", "42 (6 O) 2.11 2.32 -195 -193 -207 -214 0.96", "43 (4 O) 1.99 2.15 297 295 314 323 0.74", "44 (6 O) 2.09 2.37 -238 -236 -252 -266 0.52", "45 (5 O) 2.04 2.19 176 174 187 -184 0.86", "46 (6 O) 2.12 2.33 -233 -231 -247 -253 0.42", "47 (5 O) 2.08 2.23 279 274 293 304 0.47", "48 (6 O) 2.09 2.51 284 281 299 304 0.67", "49 (6 O) 2.10 2.29 260 257 272 285 0.30", "50 (6 O) 2.10 2.29 93 91 98 97 0.77", "51 (6 O) 2.10 2.28 -133 -130 -141 -137 0.73", "52 (5 O) 2.04 2.20 109 107 115 117 0.78", "53 (5 O) 2.10 2.22 -155 -152 -165 -182 0.48", "54 (5 O) 2.00 2.25 240 239 252 246 0.96", "55 (6 O) 2.05 2.25 146 147 153 150 0.81", "56 (5 O) 2.07 2.24 191 187 201 217 0.30", "57 (6 O) 2.07 2.52 273 -272 288 294 0.99", "58 (6 O) 2.01 2.48 -191 -190 -201 -209 0.56", "59 (6 O) 2.10 2.24 -133 -132 -141 -143 0.79", "60 (6 O) 2.09 2.25 -118 -116 -123 -117 0.29", "61 (5 O) 2.12 2.20 293 290 309 332 0.24", "62 (5 O) 2.03 2.20 262 258 273 291 0.54", "63 (5 O) 2.02 2.38 327 320 345 361 0.75", "64 (5 O) 2.07 2.23 198 196 208 218 0.46", "65 (6 O) 2.14 2.19 87 85 92 84 0.53", "66 (5 O) 2.08 2.14 217 215 227 238 0.47", "67 (5 O) 2.04 2.22 -168 -166 -178 -181 0.57", "68 (6 O) 2.14 2.38 137 136 144 141 0.71", "69 (6 O) 2.05 2.43 -315 -311 -335 -347 0.57", "70 (6 O) 2.12 2.34 151 150 160 172 0.27", "71 (6 O) 2.10 2.22 135 132 144 145 0.27"], "mean_size_of_C_Q_MHz": {"all": {"r²SCAN": 203, "LAK": 201, "HSE06": 214, "semicore r²SCAN": 221}, "the 6 with 4 O": {"r²SCAN": 250, "LAK": 246, "HSE06": 264, "semicore r²SCAN": 276}, "the 32 with 5 O": {"r²SCAN": 226, "LAK": 223, "HSE06": 238, "semicore r²SCAN": 249}, "the 34 with 6 O": {"r²SCAN": 174, "LAK": 172, "HSE06": 183, "semicore r²SCAN": 185}}}, "¹⁷O": {"columns": "the atom (and its neighbours), its shortest and longest bonds in Å, C_Q in MHz in r²SCAN, LAK, HSE06 and semicore r²SCAN, and η in r²SCAN", "rows": ["72 (In4) 2.12 2.40 3.41 3.23 3.60 3.40 0.86", "73 (In4) 2.21 2.25 2.28 2.19 2.43 2.29 0.32", "74 (In4) 2.10 2.46 -2.72 -2.53 -2.89 -2.71 0.85", "75 (In3) 2.04 2.17 5.55 5.09 5.86 5.54 0.40", "76 (In4) 2.11 2.24 -1.37 -1.28 -1.44 -1.37 0.81", "77 (In3) 2.07 2.16 5.07 4.79 5.29 5.06 0.23", "78 (In4) 2.16 2.34 3.71 3.30 4.05 3.72 0.28", "79 (In3) 2.12 2.16 3.82 3.40 4.14 3.81 0.58", "80 (In4) 2.17 2.46 3.43 3.12 3.70 3.44 0.56", "81 (In3) 2.07 2.11 4.75 4.29 5.06 4.75 0.38", "82 (In3) 2.00 2.10 5.24 4.75 5.55 5.23 0.35", "83 (In4) 2.14 2.21 1.48 1.40 1.58 1.49 0.48", "84 (In3) 2.10 2.17 1.90 1.75 1.97 1.89 0.33", "85 (In4) 2.13 2.23 1.21 1.18 1.29 1.20 0.68", "86 (In3) 2.11 2.19 4.69 4.30 4.97 4.68 0.25", "87 (In3) 2.09 2.16 6.59 6.12 6.91 6.58 0.48", "88 (In4) 2.16 2.23 1.74 -1.59 1.83 1.75 0.93", "89 (In4) 2.19 2.19 2.25 2.08 2.36 2.25 0.40", "90 (In4) 2.12 2.23 -1.83 -1.63 -1.98 -1.81 0.40", "91 (In4) 2.12 2.25 1.36 1.29 1.40 1.34 0.74", "92 (In4) 2.13 2.21 -1.17 -1.22 -1.13 -1.17 0.52", "93 (In4) 2.14 2.20 2.58 2.47 2.66 2.55 0.32", "94 (In3) 2.09 2.14 4.16 3.85 4.41 4.15 0.84", "95 (In3) 2.00 2.22 5.05 4.50 5.38 5.05 0.90", "96 (In3) 2.07 2.22 5.46 4.97 5.79 5.46 0.72", "97 (In4) 2.10 2.24 2.36 2.27 2.45 2.35 0.69", "98 (In4) 2.11 2.43 -2.20 -2.01 -2.36 -2.21 0.69", "99 (In3) 2.09 2.16 -3.20 -3.01 -3.36 -3.20 1.00", "100 (In4) 2.13 2.20 -1.14 -1.10 -1.18 -1.13 0.35", "101 (In4) 2.09 2.23 -2.50 -2.34 -2.65 -2.48 0.87", "102 (In3) 2.04 2.12 5.55 5.04 5.90 5.54 0.10", "103 (In4) 2.09 2.26 2.46 2.35 2.53 2.46 0.43", "104 (In4) 2.13 2.46 -2.15 -1.98 -2.30 -2.15 0.93", "105 (In4) 2.16 2.24 2.98 2.79 3.16 2.96 0.69", "106 (In3) 2.05 2.15 5.45 4.92 5.82 5.44 0.83", "107 (In3) 2.02 2.12 5.33 4.85 5.63 5.32 0.54", "108 (In4) 2.10 2.35 2.14 1.87 2.39 2.13 0.74", "109 (In4) 2.18 2.28 2.11 2.03 2.22 2.09 0.64", "110 (In4) 2.10 2.23 4.50 4.20 4.75 4.49 0.23", "111 (In4) 2.09 2.34 -2.09 -1.90 -2.24 -2.07 0.85", "112 (In4) 2.09 2.31 3.07 2.94 3.13 3.05 0.51", "113 (In3) 2.03 2.09 4.56 4.17 4.82 4.54 0.91", "114 (In3) 2.12 2.23 2.79 2.56 2.99 2.79 0.64", "115 (In4) 2.09 2.27 4.29 3.95 4.55 4.29 0.44", "116 (In3) 2.01 2.11 5.12 4.60 5.43 5.10 0.34", "117 (In3) 2.05 2.15 4.96 4.47 5.29 4.95 0.71", "118 (In3) 2.10 2.12 4.86 4.34 5.20 4.86 0.65", "119 (In3) 2.08 2.23 -3.48 -3.32 -3.64 -3.46 0.55", "120 (In4) 2.09 2.37 -1.29 -1.15 -1.44 -1.27 0.44", "121 (In4) 2.13 2.51 3.24 2.99 3.46 3.24 0.45", "122 (In4) 2.08 2.28 -2.17 -1.96 -2.32 -2.16 0.93", "123 (In3) 2.00 2.11 5.22 4.77 5.49 5.22 0.77", "124 (In3) 2.04 2.17 4.89 4.40 5.23 4.87 0.38", "125 (In3) 2.06 2.13 2.11 1.81 2.32 2.10 0.52", "126 (In4) 2.15 2.32 -1.59 -1.53 -1.66 -1.58 0.51", "127 (In3) 2.11 2.19 1.96 1.85 2.09 1.96 0.93", "128 (In3) 2.10 2.11 4.30 3.89 4.62 4.29 0.41", "129 (In4) 2.09 2.27 -1.91 -1.73 -2.05 -1.88 0.43", "130 (In4) 2.13 2.19 -2.51 -2.40 -2.60 -2.49 0.59", "131 (In4) 2.08 2.24 2.57 2.44 2.65 2.56 0.88", "132 (In3) 2.06 2.22 -1.47 -1.28 -1.63 -1.47 0.85", "133 (In4) 2.14 2.29 2.82 2.61 3.01 2.82 0.41", "134 (In3) 2.04 2.11 5.03 4.60 5.36 5.02 0.29", "135 (In4) 2.09 2.42 -2.44 -2.20 -2.64 -2.41 0.64", "136 (In4) 2.12 2.35 1.09 1.04 1.15 1.10 0.62", "137 (In3) 2.04 2.13 5.15 4.79 5.36 5.13 0.65", "138 (In4) 2.11 2.27 2.44 2.30 2.54 2.43 0.93", "139 (In3) 2.08 2.17 5.48 4.93 5.84 5.48 0.33", "140 (In3) 2.10 2.23 5.11 4.63 5.49 5.11 0.83", "141 (In4) 2.14 2.32 2.36 2.25 2.44 2.36 0.54", "142 (In3) 2.05 2.21 -5.17 -4.74 -5.48 -5.16 0.55", "143 (In4) 2.13 2.29 -1.99 -1.94 -2.02 -1.98 0.73", "144 (In4) 2.09 2.45 -2.77 -2.55 -2.94 -2.74 0.94", "145 (In4) 2.13 2.28 1.34 1.29 1.38 1.32 0.57", "146 (In4) 2.10 2.28 -1.72 -1.58 -1.84 -1.69 0.21", "147 (In3) 2.05 2.08 5.84 5.37 6.15 5.83 0.08", "148 (In3) 2.04 2.18 4.33 4.02 4.56 4.31 0.61", "149 (In4) 2.11 2.33 2.34 2.18 2.42 2.31 0.68", "150 (In4) 2.12 2.24 -1.62 -1.47 -1.73 -1.63 0.80", "151 (In4) 2.17 2.19 1.10 -1.01 1.16 1.12 0.94", "152 (In3) 2.06 2.25 5.00 4.56 5.31 5.00 0.58", "153 (In4) 2.13 2.28 -2.29 -2.15 -2.40 -2.27 0.39", "154 (In4) 2.10 2.19 -1.60 -1.51 -1.69 -1.58 0.47", "155 (In4) 2.16 2.23 1.69 1.60 1.79 1.69 0.19", "156 (In4) 2.14 2.28 1.90 1.80 2.03 1.90 0.20", "157 (In3) 2.03 2.15 3.28 3.04 3.44 3.28 0.72", "158 (In3) 2.07 2.11 4.79 4.38 5.11 4.79 0.41", "159 (In3) 2.14 2.15 3.42 2.99 3.73 3.42 0.91", "160 (In3) 2.03 2.17 -3.28 -2.97 -3.50 -3.27 0.95", "161 (In3) 2.07 2.20 3.74 3.38 4.00 3.74 0.87", "162 (In4) 2.12 2.28 1.55 1.44 1.62 1.54 0.67", "163 (In4) 2.13 2.29 2.02 1.97 -2.12 2.00 0.97", "164 (In3) 2.09 2.15 3.47 3.21 3.72 3.47 0.63", "165 (In4) 2.20 2.25 -1.46 1.39 -1.57 1.46 0.99", "166 (In4) 2.07 2.41 -3.09 -2.81 -3.30 -3.06 0.36", "167 (In4) 2.12 2.52 -3.56 -3.32 -3.77 -3.54 0.66", "168 (In3) 2.04 2.11 6.21 5.71 6.52 6.19 0.35", "169 (In4) 2.14 2.24 -1.63 -1.49 -1.74 -1.63 0.98", "170 (In3) 2.03 2.15 4.35 3.97 4.64 4.35 0.82", "171 (In4) 2.08 2.28 -2.11 -1.88 -2.26 -2.09 0.29", "172 (In4) 2.12 2.28 2.25 2.09 2.33 2.23 0.24", "173 (In3) 1.99 2.11 5.64 5.20 5.94 5.63 0.44", "174 (In4) 2.08 2.21 -2.15 -2.08 -2.25 -2.13 0.81", "175 (In4) 2.12 2.23 2.22 2.17 2.25 2.22 0.62", "176 (In4) 2.12 2.37 -1.87 -1.71 -2.01 -1.87 0.27", "177 (In4) 2.13 2.27 1.73 1.60 1.82 1.71 0.07", "178 (In4) 2.14 2.48 5.37 4.98 5.68 5.37 0.48", "179 (In4) 2.12 2.36 -3.09 -2.94 -3.24 -3.06 0.66"], "mean_size_of_C_Q_MHz": {"all": {"r²SCAN": 3.17, "LAK": 2.92, "HSE06": 3.36, "semicore r²SCAN": 3.16}, "the 44 with 3 metals": {"r²SCAN": 4.47, "LAK": 4.08, "HSE06": 4.75, "semicore r²SCAN": 4.47}, "the 64 with 4 metals": {"r²SCAN": 2.27, "LAK": 2.12, "HSE06": 2.4, "semicore r²SCAN": 2.26}}}, "run_times": ["r²SCAN ground state, with core levels and field gradients, in VASP (180 atoms): 506 s on 16 vCPUs (Intel Xeon).", "LAK ground state, with core levels and field gradients, in VASP (180 atoms): 981 s on 16 vCPUs (AMD EPYC).", "HSE06 ground state, with core levels and field gradients, in VASP (180 atoms): 3,080 s on 16 vCPUs (AMD EPYC).", "semicore r²SCAN ground state, with core levels and field gradients, in VASP (180 atoms): 1,444 s on 16 vCPUs (AMD EPYC)."]}